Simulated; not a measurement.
{"formula": "Pd9Au2Zn", "space_group": "P4/mmm", "property": "Bader charges", "method": {"name": "r²SCAN, with Bader's analysis of the density", "program": "our DFT code", "known_error": "In our tests on over 100 crystals, our DFT code's and VASP's mean charges of an element differed by 0.01 e in the median, and by about 0.3 e at most, in perchlorates, where our DFT code's match a calculation with all the electrons."}, "notes": ["Sites are numbered by element in the order of the structure's list, and are given only where an element's atoms differ by 0.05 e or more.", "A Bader charge is not an oxidation state: in a salt it's usually smaller, and in an alloy it also counts how the atoms share the space.", "Our own script averages the atoms' charges, and gives any maximum of the density on a bond between two like atoms of a non-metal or metalloid to those atoms.", "Electrons between the atoms, as in an electride, count as an atom's unless the density has a maximum there.", "The values leave out spin–orbit coupling."], "structure": {"cell": {"a": 3.937, "c": 11.761}, "sites": [["Pd", "1a", 0, 0, 0], ["Pd", "2e", 0, 0.5, 0.5], ["Pd", "2g", 0, 0, 0.3288], ["Pd", "4i", 0, 0.5, 0.1584], ["Au", "2h", 0.5, 0.5, 0.3297], ["Zn", "1c", 0.5, 0.5, 0]], "relaxed_in": "r²SCAN", "starting_structure": "a calculated one from the Alexandria database"}, "values": {"mean_charges_e": {"Pd": -0.03, "Au": -0.16, "Zn": 0.59}, "charges_of_unlike_sites_e": {"Pd1": -0.14, "Pd2": 0.05, "Pd3": 0.03, "Pd4": -0.08}, "mean_basin_volumes_Å3": {"Pd": 15.2, "Au": 17.2, "Zn": 11.1}}, "ground_state": {"method": "r²SCAN", "program": "our DFT code", "energy_above_hull_meV_per_atom": 7, "magnetic_order": "none"}, "run_times": {"this_property": ["Our DFT code, r²SCAN single point with Bader charges (12 atoms, 486 k-points): 28 s on 4 vCPUs (AMD EPYC)."]}}